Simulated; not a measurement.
{"formula": "Ga2SbP", "space_group": "I-42d", "property": "lattice thermal conductivity", "of": {"temperature_K": 300}, "method": {"name": "the phonons' Boltzmann equation with three-phonon, four-phonon and isotope scattering, and wave-like tunnelling between branches, on forces from r²SCAN", "program": "The DFT code, phono3py 4.13 and FourPhonon 1.3, with our own scripts for the force constants", "known_error": "In our test of r²SCAN near 300 K on 44 crystals that are bonded in three dimensions, it lay typically 13% above single crystals' measured values and 50% above polycrystals', and one in ten was off by a factor of 2."}, "notes": ["Sb and P are ordered here on sites with like surroundings, over which a real sample may mix them at random. The conductivity is the ordered model's. Scattering by disorder is left out, so the disordered alloy's may be several times lower, above all where it mixes unlike masses.", "The conductivity is a mean over directions, for the perfect lattice as it is at 0 K, whether or not that survives to this temperature.", "The force constants were fitted to the forces in 140 randomly displaced supercells, with Born charges found by perturbation theory with r²SCAN.", "The strongest bonds set the cubic forces' share, which says little of a loosely held atom.", "The carriers' medians are weighted by the heat that each mode carries, and that of the free path needn't be the product of the other two. These medians follow whichever modes still carry the heat, so more scattering can raise them.", "Branches are counted from the lowest at each wavevector.", "The phonons' mesh has 1,210 wavevectors, and a listed mode's share of the heat is that of all its equivalent wavevectors together. The modes nearest Γ also stand for the longer waves that the mesh misses, so their shares, and those of the lowest frequencies, depend on the mesh.", "The grains' walls are taken to scatter every phonon. The values by axis within one grain have the bulk crystal's tunnelling.", "Wavevectors q are in the reciprocal axes of the conventional cell.", "The values leave out spin–orbit coupling.", "The remaining notes are on the crystal's structure and ground state.", "The gap in r²SCAN is typically 20 to 30% too narrow, by our tests.", "With spin–orbit coupling a gap in r²SCAN is usually too narrow, so it needn't be nearer the real one than the gap without."], "structure": {"cell": {"a": 5.795, "c": 11.494}, "sites": [["Ga", "8d", 0.2872, 0.25, 0.125], ["Sb", "4a", 0, 0, 0], ["P", "4b", 0, 0, 0.5]], "relaxed_in": "r²SCAN", "starting_structure": "a calculated one from the Alexandria database"}, "values": {"conductivity_W_per_m_K": 28, "conductivity_by_axis_W_per_m_K": {"a": 29, "b": 29, "c": 26}, "isotopically_pure_conductivity_W_per_m_K": 29, "conductivity_in_100_nm_grains_W_per_m_K": 8.6, "conductivity_by_axis_within_one_100_nm_grain_W_per_m_K": {"a": 9.2, "b": 9.2, "c": 7.4}, "frequency_below_which_heat_is_carried_in_100_nm_grains_cm-1": {"50%": 66, "90%": 159}, "percent_of_heat_by_the_lowest_three_branches_in_100_nm_grains": 56, "lattice_thermal_diffusivity_mm2_per_s": 18, "isochoric_heat_capacity_MJ_per_m3_K": 1.57, "heat_carriers": {"median_free_path_nm": 290, "median_speed_km_per_s": 2.4, "median_lifetime_ps": 120, "percent_of_heat_capacity_that_carries_half_the_heat": 1.2}, "frequency_below_which_heat_is_carried_cm-1": {"50%": 49, "90%": 90}, "percent_of_heat_by_frequency_cm-1": {"0 to 20": 9, "20 to 40": 27, "40 to 60": 33, "60 to 80": 16, "80 to 100": 6, "100 to 120": 2, "120 to 140": 2, "over 140": 5}, "percent_of_heat_by_branch": {"1": 31, "2": 24, "3": 26, "4": 3, "5": 3, "6": 4, "7 to 24": 9}, "modes_that_carry_the_most_heat": [{"branch": 3, "at": "q = (1/11, 0, 0)", "equivalent_wavevectors": 4, "frequency_cm-1": 25, "speed_km_per_s": 4.7, "lifetime_ps": 580, "percent_of_heat": 5.7}, {"branch": 1, "at": "q = (1/11, 0, 1/5)", "equivalent_wavevectors": 8, "frequency_cm-1": 19, "speed_km_per_s": 2.4, "lifetime_ps": 820, "percent_of_heat": 3.9}, {"branch": 3, "at": "q = (1/11, 0, 1/5)", "equivalent_wavevectors": 8, "frequency_cm-1": 39, "speed_km_per_s": 4.8, "lifetime_ps": 160, "percent_of_heat": 3.0}, {"branch": 3, "at": "q = (0, 0, 1/5)", "equivalent_wavevectors": 2, "frequency_cm-1": 27, "speed_km_per_s": 4.5, "lifetime_ps": 490, "percent_of_heat": 2.6}, {"branch": 3, "at": "q = (1/11, 1/11, 1/5)", "equivalent_wavevectors": 8, "frequency_cm-1": 49, "speed_km_per_s": 4.9, "lifetime_ps": 120, "percent_of_heat": 2.2}, {"branch": 1, "at": "q = (1/11, 1/11, 0)", "equivalent_wavevectors": 4, "frequency_cm-1": 18, "speed_km_per_s": 2.4, "lifetime_ps": 900, "percent_of_heat": 2.0}, {"branch": 3, "at": "q = (2/11, 1/11, 1/5)", "equivalent_wavevectors": 16, "frequency_cm-1": 64, "speed_km_per_s": 4.0, "lifetime_ps": 90, "percent_of_heat": 1.7}, {"branch": 3, "at": "q = (2/11, 0, 0)", "equivalent_wavevectors": 4, "frequency_cm-1": 49, "speed_km_per_s": 4.4, "lifetime_ps": 260, "percent_of_heat": 1.6}], "heat_capacity_weighted_anharmonic_linewidth_percent_of_frequency": 0.5, "cubic_forces_at_classical_thermal_displacements_percent_of_harmonic": 17, "four_phonon_percent_of_heat_carrying_phonons_scattering": 13, "tunnelling_percent_of_conductivity": 0}, "ground_state": {"method": "r²SCAN", "program": "dft", "energy_above_hull_meV_per_atom": 37, "magnetic_order": "none"}, "notes_on_the_results": {"notes": ["The conductivity would be 16% higher without four-phonon scattering, and unchanged in the relaxation-time approximation.", "Our own correction for the longest sound waves, which phono3py's mesh samples poorly, gives 11% of the conductivity.", "By the fitted force constants, the lowest optical mode at Γ is 75 cm⁻¹, moving the atoms mostly perpendicular to c, with 49% of its kinetic energy on Ga and 49% on Sb; and the lowest mode of the waves that double the cell, at q = (1/2, 1/2, 0), is 59 cm⁻¹, with 50% of its kinetic energy on Sb and 45% on Ga.", "A separate calculation of its harmonic spectrum, by frozen waves, found no imaginary mode at its own wavevectors."]}, "run_times": {"this_property": ["Drawing of randomly displaced supercells: 2 s on 4 vCPUs (AMD EPYC).", "r²SCAN single point, 80 runs: from 9 s (32 atoms, 12 k-points) to 19 s (40 atoms, 12 k-points) on 16 vCPUs (AMD EPYC), summing to 16 min.", "r²SCAN single point, 64 runs: from 14 s (24 atoms, 12 k-points) to 31 s (24 atoms, 18 k-points) on 4 vCPUs (AMD EPYC), summing to 23 min.", "r²SCAN DFPT permittivity and Born charges with their ground state (8 atoms, 147 k-points, 9×9×9 k-mesh for the density and further k-points of its own for the field's response): 57 s on 16 vCPUs (AMD EPYC).", "phono3py and FourPhonon, phonon Boltzmann transport with three-phonon scattering and randomly sampled four-phonon processes, after a fit of force constants to given forces (8 atoms, 1,210 three-phonon q-points): 2.2 min on 16 vCPUs (AMD EPYC).", "Together these used 6.7 vCPU-hours."]}}